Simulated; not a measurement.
{"formula": "Y2(CO3)3", "space_group": "I2_13", "property": "point defect", "of": {"defect": "Co on Y's site"}, "method": {"name": "HSE06 supercell at one k-point, with the atoms held where r²SCAN left them after a search in PBEsol, and corrected for its size", "program": "VASP 6.6.1, with our DFT code for the band gap and the permittivities, and pydefect 0.10.1 for the correction", "known_error": "Twelve levels of V to Ni in five semiconductors, none an oxide or halide, lay 0.2 eV too near the valence band on average and up to 0.75."}, "notes": ["An electron that might trap itself beside it wasn't sought. Only the nearest neighbours are listed, so longer bonds may be left out.", "The remaining notes are on the crystal's structure and ground state.", "The gap in r²SCAN is typically 20 to 30% too narrow, by our tests."], "caution": "Some of these results are doubtful; see the notes after them.", "structure": {"cell": {"a": 9.12}, "sites": [["Y", "8a", 0.0281, 0.0281, 0.0281], ["C", "12b", 0.3371, 0, 0.25], ["O", "12b", 0.4778, 0, 0.25], ["O", "24c", 0.0032, 0.3723, 0.2694]], "relaxed_in": "r²SCAN", "starting_structure": "a guess, made by putting other elements into another crystal's structure, and relaxing or resizing it with learned potentials"}, "values": {"host_band_gap_eV": 7.73, "stable_charges": [2, 1, 0, -1, -2], "further_charges_may_be_stable": true, "transition_levels": [{"charges": "+2/+1", "above_valence_band_eV": 0.52, "below_conduction_band_eV": 7.21}, {"charges": "+1/0", "above_valence_band_eV": 1.32, "below_conduction_band_eV": 6.41}, {"charges": "0/-1", "above_valence_band_eV": 1.92, "below_conduction_band_eV": 5.81}, {"charges": "-1/-2", "above_valence_band_eV": 6.76, "below_conduction_band_eV": 0.97}]}, "ground_state": {"method": "r²SCAN", "program": "our DFT code", "energy_above_hull_meV_per_atom": 0, "magnetic_order": "none"}, "notes_on_the_results": {"notes": ["Charges from +4 to −2 were calculated, in a supercell of 112 atoms whose images lie 12.9 Å apart. There, at one mean-value k-point, away from Γ, VASP relaxed 38 defect structures with PBEsol, and then, with r²SCAN, the best at each charge that the defect held. A relaxation stops, often at its first step in the second functional, once it is predicted to gain under 4 meV more in the first or 8 meV in the second, and that gain is counted. One that runs out of steps may have up to 50 meV left. The size correction (after Kumagai and Oba) uses a static permittivity of 7.4.", "VASP then ran HSE06 on seven of the defect's structures and on the perfect cell, with the atoms held. Those are the states that were stable in r²SCAN or might become so, with any other spin that lay lowest in PBEsol but that neither of the two could hold, and the hybrid hasn't tested any other charge. The valence-band top is the perfect cell's highest level, moved by r²SCAN's step from its k-point to the true top, and the gap of 7.7 eV is HSE06's by our DFT code.", "As the Fermi level rises through the gap, the defect's charge goes from +2 to +1, then 0, then −1, then −2. (+2/+1) lies 0.52 eV above the valence-band top and 7.21 eV below the conduction-band bottom. (+1/0) lies 1.32 eV above the valence-band top and 6.41 eV below the conduction-band bottom. (0/−1) lies 1.92 eV above the valence-band top and 5.81 eV below the conduction-band bottom. (−1/−2) lies 6.76 eV above the valence-band top and 0.97 eV below the conduction-band bottom.", "Counting from the valence-band top, the study from r²SCAN's energies, in the same gap, has (+3/+2) at 0.18 eV; (+2/+1) at 0.85 eV; (+1/0) at 1.90 eV; (0/−1) at 2.72 eV; (−1/−2) at 6.40 eV.", "At a charge of 0, it has 6 O at 1.93 Å and 3 C at 2.95 Å, where Y had 9 O at 2.35 to 2.55 Å and 3 C at 2.83 Å (of which 3 O are now 3.35 Å away), and lies 0.7 Å off the site. At a charge of +1, with one unpaired electron and 62% of the atoms' spin on one O and one Co, it has 6 O at 1.78 to 1.94 Å and 3 C at 2.82 to 2.91 Å, where Y had 9 O at 2.35 to 2.55 Å and 3 C at 2.83 Å (of which 3 O are now 3.21 to 3.27 Å away), and lies 0.8 Å off the site, and 2 O atoms have moved 1.4 to 1.5 Å towards the defect's site. At a charge of −1, with three unpaired electrons and 94% of the atoms' spin on one Co, it has 6 O at 2.13 Å and 3 C at 2.98 Å, where Y had 9 O at 2.35 to 2.55 Å and 3 C at 2.83 Å (of which 3 O are now 3.16 Å away), and lies 0.5 Å off the site. At a charge of −2, with two unpaired electrons and 95% of the atoms' spin on one Co, it has 6 O at 2.11 to 2.34 Å, where Y had 9 O at 2.35 to 2.55 Å and 3 C at 2.83 Å (of which 3 C are now 3.10 to 3.14 Å away and 3 O are now 3.27 to 3.29 Å away), and lies 0.7 Å off the site. At a charge of +2, with two unpaired electrons and 66% of the atoms' spin on two O and one Co, it has 6 O at 1.79 to 1.93 Å and 3 C at 2.82 to 2.87 Å, where Y had 9 O at 2.35 to 2.55 Å and 3 C at 2.83 Å (of which 3 O are now 3.12 to 3.29 Å away), and lies 0.8 Å off the site, and 2 O atoms have moved 1.5 to 1.6 Å towards the defect's site.", "At a charge of +4 the run of a structure that isn't among the stable ones in r²SCAN didn't finish soundly, and is left out.", "At a charge of +3, HSE06 leaves a force of 2.5 eV/Å, net of any in the perfect cell, on an atom of a localised state that misses being stable by 0.06 eV, so that state might gain up to some tenths of an eV by relaxing.", "Where Co has a partly filled d or f shell, its levels are less sure, since its structures and spins come from semilocal functionals, and a hybrid too can misplace such a shell. At a charge of +4 a state with four unpaired electrons lay lowest in PBEsol, but had some of its charge in a band. So the one that was kept, with no unpaired electrons, may be an excited state, and that charge more stable than it seems.", "In the study in r²SCAN, the last hole at a charge of +2 is bound hardly more deeply, if at all, than one that traps itself in the perfect crystal, which gains 1.45 eV with its self-interaction avoided. So it may belong or pass to the host, and that charge may not be stable. In the study in r²SCAN, the last electron at a charge of −2 is bound hardly more deeply, if at all, than one that traps itself in the perfect crystal, which gains 1.74 eV with its self-interaction avoided. So it may belong or pass to the host, and that charge may not be stable. HSE06 often makes so wide a gap too narrow, by a few tenths of an eV or, in the widest, by over 2 eV, so levels may lie further from one edge or both than is given, and one just inside the true gap may be missed."]}, "run_times": {"this_property": ["Our DFT code, r²SCAN single point (28 atoms, 3×3×3 k-mesh): 11 s on 4 vCPUs (AMD EPYC).", "Our DFT code, HSE06 single point with band energies (28 atoms, 3×3×3 k-mesh, bands at 3 k-points): 75 s on 16 vCPUs (AMD EPYC).", "Our DFT code, r²SCAN single point with band energies (28 atoms, 4×4×4 k-mesh, bands at 4 k-points): 17 s on 4 vCPUs (AMD EPYC).", "Our DFT code, r²SCAN DFPT Γ-point phonons, permittivity and Born charges with their ground state (28 atoms, 3×3×3 k-mesh, further k-points of its own for the field's response): 43 s on 16 vCPUs (AMD EPYC).", "pydefect, finite-size charge corrections, 50 runs: 1 to 4 s each on 4 vCPUs, summing to 1.9 min.", "Its runs, timed or not, include those on the perfect crystal, and the semilocal search for the defect's structures."]}}